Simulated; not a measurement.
{"series": "In_ad in monolayer MoS₂", "what_changes": "the biaxial strain", "about": "These values are gathered from the members' own records, and the series may have further members that aren't given here. A pair of members is compared in the methods that have both. The methods disagree on it if two put it in opposite orders, each by more than any stated margin, and it's otherwise too close to tell if one is within that margin. Signs are counted likewise. A percentage is null where the mean size is within the margin. Agreement between methods doesn't show that they're right.", "quantities": [{"quantity": "the neutral defect's formation energy, with every element from its own phase, in eV", "methods_and_checks": ["Plane-wave DFT, of single defects or pairs in free-standing monolayers, in cells of 72 to 252 sites at Γ, with no spin–orbit coupling. Each charge's lowest shape and spin was searched for, and charged cells are corrected to a lone defect. HSE06, r²SCAN+rVV10 and rev-vdW-DF2 are relaxed on their own lattices. The screened hybrid, whose exact exchange follows the sheet's screening, is a single point on HSE06's structure. X_Y is X on a site of Y, v a vacancy, ad an adatom and i an interstitial. The levels missed their lab check, by about 15% of the gap against 12 that were measured on substrates, and ordered those no better than chance. HSE06's type of doping was right in 24 of 26 cases. No formation energy was checked against a measurement."], "members": [{"member": "-2%", "HSE06": 1.42, "r²SCAN+rVV10": 1.33, "rev-vdW-DF2": 1.09}, {"member": "0%", "note": "The defect overlaps its images, so this value depends on the cell's size. In r²SCAN+rVV10 it moves by +0.18 eV from Γ to the zone's boundary. In r²SCAN+rVV10 and rev-vdW-DF2 a carrier spreads over the cell, unlike in HSE06.", "HSE06": 1.24, "r²SCAN+rVV10": 1.15, "rev-vdW-DF2": 1.05}, {"member": "+2%", "note": "A carrier spreads over the cell, so this value depends on the cell's size. In r²SCAN+rVV10 it moves by +0.23 eV from Γ to the zone's boundary.", "HSE06": 0.87, "r²SCAN+rVV10": 0.82, "rev-vdW-DF2": 0.74}, {"member": "+4%", "note": "A carrier spreads over the cell, so this value depends on the cell's size. In r²SCAN+rVV10 it moves by +0.24 eV from Γ to the zone's boundary.", "HSE06": 0.51, "r²SCAN+rVV10": 0.5, "rev-vdW-DF2": 0.44}], "agreement": {"margin": 0.1, "all methods": {"on_each_member's_sign": {"agree": 4, "disagree": 0}, "on_each_pair's_order": {"agree": 5, "disagree": 0, "too_close_to_tell": 1}}, "r²SCAN+rVV10 against HSE06": {"on_each_member's_sign": {"agree": 4, "disagree": 0}, "on_each_pair's_order": {"agree": 6, "disagree": 0}, "mean_difference": -0.06, "mean_absolute_difference_as_percent_of_the_mean_size": 5.9, "mean_absolute_difference_in_changes_between_members_as_percent_of_their_mean_size": 9.0}, "rev-vdW-DF2 against HSE06": {"on_each_member's_sign": {"agree": 4, "disagree": 0}, "on_each_pair's_order": {"agree": 5, "disagree": 0, "too_close_to_tell": 1}, "mean_difference": -0.18, "mean_absolute_difference_as_percent_of_the_mean_size": 17.8, "mean_absolute_difference_in_changes_between_members_as_percent_of_their_mean_size": 27.1}}}, {"quantity": "the (+1/0) level, in eV above the middle of each method's own gap", "methods_and_checks": ["Plane-wave DFT, of single defects or pairs in free-standing monolayers, in cells of 72 to 252 sites at Γ, with no spin–orbit coupling. Each charge's lowest shape and spin was searched for, and charged cells are corrected to a lone defect. HSE06, r²SCAN+rVV10 and rev-vdW-DF2 are relaxed on their own lattices. The screened hybrid, whose exact exchange follows the sheet's screening, is a single point on HSE06's structure. X_Y is X on a site of Y, v a vacancy, ad an adatom and i an interstitial. The levels missed their lab check, by about 15% of the gap against 12 that were measured on substrates, and ordered those no better than chance. HSE06's type of doping was right in 24 of 26 cases. No formation energy was checked against a measurement."], "members": [{"member": "-2%", "note": "HSE06's gap is 2.50 eV.", "HSE06": 0.54, "screened hybrid": 0.51, "r²SCAN+rVV10": 0.45, "rev-vdW-DF2": 0.36}, {"member": "0%", "note": "HSE06's gap is 2.22 eV. The defect overlaps its images, so this value depends on the cell's size. In r²SCAN+rVV10 it moves by +0.18 eV from Γ to the zone's boundary. In r²SCAN+rVV10, rev-vdW-DF2 and r²SCAN+rVV10 with spin–orbit coupling a carrier spreads over the cell, unlike in HSE06.", "HSE06": 0.61, "screened hybrid": 0.6, "r²SCAN+rVV10": 0.46, "rev-vdW-DF2": 0.47}, {"member": "+2%", "note": "HSE06's gap is 1.75 eV. A carrier spreads over the cell, so this is a shallow, band-like level whose depth is mostly set by the cell's size, above all in the screened hybrid. In r²SCAN+rVV10 it moves by +0.22 eV from Γ to the zone's boundary.", "HSE06": 0.39, "screened hybrid": 0.39, "r²SCAN+rVV10": 0.24, "rev-vdW-DF2": 0.28}, {"member": "+4%", "note": "HSE06's gap is 1.29 eV. A carrier spreads over the cell, so this is a shallow, band-like level whose depth is mostly set by the cell's size, above all in the screened hybrid. In r²SCAN+rVV10 it moves by +0.24 eV from Γ to the zone's boundary.", "HSE06": 0.17, "screened hybrid": 0.18, "r²SCAN+rVV10": 0.04, "rev-vdW-DF2": 0.09}], "agreement": {"margin": 0.1, "all methods": {"on_each_member's_sign": {"agree": 3, "disagree": 0, "too_close_to_tell": 1}, "on_each_pair's_order": {"agree": 4, "disagree": 0, "too_close_to_tell": 2}}, "screened hybrid against HSE06": {"on_each_member's_sign": {"agree": 4, "disagree": 0}, "on_each_pair's_order": {"agree": 5, "disagree": 0, "too_close_to_tell": 1}, "mean_difference": -0.0075, "mean_absolute_difference_as_percent_of_the_mean_size": 2.9, "mean_absolute_difference_in_changes_between_members_as_percent_of_their_mean_size": 8.8}, "r²SCAN+rVV10 against HSE06": {"on_each_member's_sign": {"agree": 3, "disagree": 0, "too_close_to_tell": 1}, "on_each_pair's_order": {"agree": 5, "disagree": 0, "too_close_to_tell": 1}, "mean_difference": -0.13, "mean_absolute_difference_as_percent_of_the_mean_size": 30.4, "mean_absolute_difference_in_changes_between_members_as_percent_of_their_mean_size": 13.6}, "rev-vdW-DF2 against HSE06": {"on_each_member's_sign": {"agree": 3, "disagree": 0, "too_close_to_tell": 1}, "on_each_pair's_order": {"agree": 4, "disagree": 0, "too_close_to_tell": 2}, "mean_difference": -0.128, "mean_absolute_difference_as_percent_of_the_mean_size": 29.8, "mean_absolute_difference_in_changes_between_members_as_percent_of_their_mean_size": 22.4}}}]}